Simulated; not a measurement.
{"material": "amorphous As₅Se₆₈S₂₇", "nominal_atomic_percent": {"As": 5.0, "S": 27.0, "Se": 68.0}, "how_its_cells_were_made": "A learned potential (a NEP) cooled 6 melts of about 100 atoms (starting temperature 1200 K) at 0.7 K/ps, under 0.3 GPa, and another, PET-MAD, annealed them. VASP, in r²SCAN+rVV10 without spin, then relaxed each glass's atoms and volume at 0 K. The melts were cooled under a load, which was chosen to bring six trial glasses near their measured densities. So fast a quench leaves more disorder than a real glass has, and the composition may really crystallise or unmix.", "cells": 6, "density": {"method": "The volume that VASP's r²SCAN+rVV10 gave after the learned potential's quench.", "known_error": "It was about 4% under the measured density in 32 chalcogenide glasses and films.", "g_per_cm3": 3.66}, "thermal_conductivity": {"method": "Calculated by the harmonic theory of Allen and Feldman, in r²SCAN+rVV10 without spin, by our plane-wave PAW DFT code. That relaxed each cell's atoms again at its volume, to 0.003 eV/Å, and found its force constants by perturbation theory, at 300 eV and Γ. They were interpolated to 4×4×4 wavevectors, with the long-ranged forces of the Born charges. Those forces are left out in cells 2, 5 and 6, where the filled and empty levels at that k-point, which may be a defect's, lie within 0.5 eV, and the levels there are smeared by 0.05 eV. A mode's diffusivity sums its couplings to the others by the heat flux, and we gave that sum's delta function a Gaussian's standard deviation of 0.38 to 0.4 meV, which is four spacings of the lower half of the modes. The modes have Bose–Einstein statistics, and the structure is frozen at every temperature. Anharmonicity, the long free paths of sound waves, any electrons' heat and a film's interfaces are left out.", "known_error": "It usually reads low, and it failed its check on changes. For about 35 chalcogenide glasses and films at room temperature, it gave a median of about 0.75 of the measured value, and 0.6 to 1.15 for eight in ten. Most bulk selenides read about 0.7, as did Ge₂Sb₂Te₅, the best-measured film, while one laboratory's films and two Te-rich glasses mostly read high. It followed the changes among bulk Ge–Ga–Se glasses, but among like tellurides it did worse than assuming none. Other temperatures are unchecked, and many such glasses soften or crystallise below 600 K.", "numerical_tests": "In tests on about ten chalcogenide cells, another k-point moved the value at 300 K by up to 4%, and the recommended 500 eV by about 1% at most. Leaving out the Born charges' forces lowered it by 2 to 6%. VASP's force constants, with our own sum, gave 7% more in one cell. Twice the atoms moved GeSe₂'s by −1 ± 3%.", "cautions": ["Some of these results are doubtful; see the notes after them."], "at_300_k_w_per_m_k": 0.127, "its_standard_error_over_the_cells": 0.004, "by_cell_at_300_k_w_per_m_k": {"1": 0.119, "2": 0.126, "3": 0.136, "4": 0.14, "5": 0.13, "6": 0.11}, "thermal_diffusivity_at_300_k_mm2_per_s": 0.0985, "by_temperature_w_per_m_k": {"100 K": 0.119, "150 K": 0.124, "200 K": 0.125, "250 K": 0.126, "300 K": 0.127, "400 K": 0.127, "500 K": 0.128, "600 K": 0.128}, "notes_on_the_results": {"cautions": ["In cells 2, 4 and 6, some interpolated modes away from Γ are imaginary, and are left out.", "In cell 6, halving or doubling the Gaussian changes the value at 100 K by 10%."]}}, "minimum_thermal_conductivity": {"method": "Cahill and Pohl's formula, for comparison, with the speeds of sound from Voigt's averages of VASP's r²SCAN+rVV10 elastic constants. For those a learned potential proposed how the ions follow a strain.", "known_error": "It reads high. For about 35 chalcogenides, the value at 300 K was a median 1.3 times the measured one, and 1.1 to 2.1 for eight in ten. Such cells' Young's moduli average about 14% under the measured ones, so the speeds are probably a little low.", "longitudinal_and_transverse_speeds_km_per_s": [2.0, 1.05], "at_300_k_w_per_m_k": 0.23, "at_high_temperature_w_per_m_k": 0.24}, "thermodynamics": {"method": "Our harmonic sums over the same r²SCAN+rVV10 modes of our DFT code, at constant volume.", "known_error": "They weren't checked against measurements. They leave out anharmonicity, expansion, the glass transition and the configurational entropy.", "heat_capacity_j_per_g_k": {"100 K": 0.252, "150 K": 0.301, "200 K": 0.327, "250 K": 0.343, "300 K": 0.352, "400 K": 0.362, "500 K": 0.367, "600 K": 0.37}, "vibrational_entropy_at_300_k_j_per_k_and_mole_of_atoms": 41.5, "zero_point_energy_mev_per_atom": 29.2}, "vibrations": {"method": "Our sums over the same harmonic r²SCAN+rVV10 modes and Allen–Feldman diffusivities of our DFT code, with the cells pooled. A participation ratio is 1 where all atoms share a mode's energy equally.", "known_error": "They weren't checked against measurements. In four cells of various glasses, VASP's wavenumbers agreed within about 5 cm⁻¹ (root mean square). So small a cell describes the lowest band poorly, and overstates a localised mode's participation ratio.", "columns": ["per cent of the modes", "their mean diffusivity in mm²/s", "per cent of the conductivity at 300 K", "their mean participation ratio at Γ", "per cent of the infrared intensity at Γ, by the Born charges of cells 1, 3 and 4"], "by_wavenumber_per_cm": {"0 to 50": [20.6, 0.261, 58.5, 0.45, 1.8], "50 to 100": [22.9, 0.125, 30.9, 0.39, 6.8], "100 to 150": [14.4, 0.049, 7.5, 0.23, 8.2], "150 to 200": [7.3, 0.009, 0.7, 0.07, 6.7], "200 to 250": [10.7, 0.011, 1.1, 0.08, 24.3], "250 to 300": [9.4, 0.009, 0.8, 0.07, 16.0], "300 to 350": [6.4, 0.005, 0.3, 0.04, 20.3], "350 to 400": [5.2, 0.004, 0.2, 0.03, 10.6], "400 to 450": [1.4, 0.002, 0.0, 0.03, 2.6], "450 to 500": [1.4, 0.0, 0.0, 0.03, 2.4], "500 to 550": [0.1, 0.0, 0.0, 0.02, 0.2], "550 to 600": [0.1, 0.0, 0.0, 0.02, 0.0]}}, "dielectric_response": {"method": "Perturbation theory in r²SCAN+rVV10 by our DFT code, on one shifted k-point, with the ions' part from the harmonic modes at Γ. One soft mode can dominate that part in a cell, so these are medians over cells 1, 3 and 4.", "known_error": "These weren't checked against measurements, and defect levels in a quenched cell's gap can inflate them. In 99 chalcogenide cells the electronic constant was a median 6% above that of a method in VASP, and the static one 9%.", "electronic_dielectric_constant": 6.73, "static_dielectric_constant": 7.8, "mean_born_charges_e": {"As": 1.58, "S": -0.26, "Se": 0.0}}, "run_times": ["r²SCAN+rVV10 relaxation, perturbation theory with a field and Allen–Feldman sums in our DFT code, 3 runs (98 to 102 atoms): 968 to 1,288 s each on 16 vCPUs (AMD EPYC).", "r²SCAN+rVV10 relaxation, perturbation theory and Allen–Feldman sums in our DFT code, 3 runs (98 to 102 atoms): 958 to 1,271 s each on 16 vCPUs (AMD EPYC)."]}